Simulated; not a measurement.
{"formula": "Ag6InGa2", "space_group": "P-1", "property": "electric field gradients and quadrupole couplings", "method": {"name": "r²SCAN", "program": "dft", "known_error": "In our tests on 74 crystals, 83 quadrupole couplings of various elements lay typically 10% from the measured ones, and within 25% four times in five, though small ones can be far off."}, "notes": ["The gradients are for atoms at rest. Vzz is the tensor's principal value of largest size. A coupling is the size of eQVzz/h, for the isotope's tabulated quadrupole moment Q (Stone, IAEA, INDC(NDS)-0833, 2021). A site's number counts its element's sites in the structure's order.", "Spin–orbit coupling is left out, which can move the gradients at and beside In. In our tests it moved some heavy elements' by next to nothing, and Bi's in Bi₂Se₃ by over half."], "caution": "Some of these results are doubtful; see the notes after them.", "structure": {"cell": {"a": 5.09, "b": 5.361, "c": 7.036, "alpha": 78.44, "beta": 67.92, "gamma": 65.06}, "sites": [["Ag", "2i", 0.0279, 0.2306, 0.5652], ["Ag", "2i", 0.2298, 0.3853, 0.0959], ["Ag", "2i", 0.3971, 0.6536, 0.6732], ["In", "1a", 0, 0, 0], ["Ga", "2i", 0.4886, 0.8841, 0.2748]], "relaxed_in": "r²SCAN", "starting_structure": "a calculated one from the Alexandria database"}, "values": {"sites": {"Ag1": {"Vzz_1e21_V_per_m2": -1.5, "asymmetry": 0.94}, "Ag2": {"Vzz_1e21_V_per_m2": -4.56, "asymmetry": 0.21}, "Ag3": {"Vzz_1e21_V_per_m2": 1.76, "asymmetry": 0.67}, "In": {"Vzz_1e21_V_per_m2": 13.7, "asymmetry": 0.29, "isotope": "115In", "quadrupole_coupling_size_MHz": 257, "highest_NQR_line_MHz": 42.5}, "Ga": {"Vzz_1e21_V_per_m2": 4.61, "asymmetry": 0.85, "Vzz_axis": "towards a neighbouring Ag", "isotope": "69Ga", "quadrupole_coupling_size_MHz": 19.1, "highest_NQR_line_MHz": 10.6}}}, "ground_state": {"method": "r²SCAN", "program": "dft", "energy_above_hull_meV_per_atom": 43, "magnetic_order": "none"}, "notes_on_the_results": {"notes": ["By Löwdin's projections, Ga's p orbital along the axis of Vzz holds 0.77 electrons, and the two across it 0.92 each on average. These counts move charge from anions to cations, so they compare only between sites with like neighbours, and to about 0.03 electron. In our tests an imbalance of under 0.2 electron followed the gradient poorly.", "At Ag1, Ag2, Ag3 and In, a coarser mesh of k-points may change the gradient by up to a quarter, or by 0.04 × 10²¹ V/m² where it is small.", "Where the asymmetry is near 1, Vzz's sign and axis say little."]}, "run_times": {"this_property": ["r²SCAN single point with electric field gradients, 2 runs (9 atoms): 29 s (1,248 k-points) and 65 s (2,640 k-points) on 16 vCPUs (AMD EPYC).", "r²SCAN single point (9 atoms, 600 k-points): 25 s on 16 vCPUs (AMD EPYC).", "Together these used 32 vCPU-minutes."]}}